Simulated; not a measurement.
{"step": "CH2OH* → CH2* + OH*", "face": "IrAl(110)", "about": "Part of a network of reactions for the thermal atomic layer deposition of IrAl on itself. The slab was cut from the crystal at rev-vdW-DF2's lattice (a = 3.006 Å), and is 6.5 Å thick, with its lowest 50% of atoms held and Al and Ir outermost. In rev-vdW-DF2 it had the lowest surface energy, by only 1 to 3%, of 8 endings of 5 low-index faces that aren't polar, each in its smallest cell, at chemical potentials midway between those of the film's equilibria with its two neighbouring solids. In rev-vdW-DF2's tests of this slab with Cl, CO and an adatom, a finer k-mesh than the energies' moved an energy of adsorption by up to 0.04 eV (2.2%), a wider cell (where the site was the same) by 0.02 eV (1.0%), and more held layers by 0.08 eV (4.1%), where the percentages are of those energies' mean size.", "method": "Plane-wave PAW DFT in our DFT code. rev-vdW-DF2 made the structures and vibrations, from starts that learned potentials proposed, and r²SCAN+rVV10, optB88-vdW and RPBE are single points on those structures. optB88-vdW is close kin to rev-vdW-DF2, so their agreement shows little, and RPBE has no dispersion, so it binds large fragments too weakly. A star marks what is adsorbed. Each fragment is alone in its cell on a clean face, where a film that grows is crowded and rough. Energies are electronic, with no zero-point energy unless they say so. The slab is Al32Ir32, with its lowest 32 atoms held, in a cell of 1.02 nm² by 22.5 Å, with a dipole correction. Its k-mesh is 2×2 shifted for structures and 3×3 for energies, which are extrapolated from a Gaussian smearing of 0.2 eV. Each energy had a search for lower electronic states. rev-vdW-DF2's also tested for a magnet, and the other methods have spin only where it found one. Wavenumbers are with the slab held still, so by the reduced mass the stretch of a bond to one of its atoms is too low, by up to about half where that atom is much the lighter. Reactants and products are each at their lowest found, and apart, from runs that aren't among those timed here. Atoms count as bonded within 1.22 times the sum of their covalent radii plus 0.1 Å, and hollows of different stacking aren't told apart.", "search": "The learned potential PET-MAD began 18 scans and 40 guesses with the bonds half made, and refined the lowest, which it also tried at 24 other places. Another learned potential climbed from 32 copies of the lowest tops. DFT tried 2 of the lowest paths, and a lower one may exist. Moves between sites and conformers are taken to be faster than the step. One calculator jumped between all these structures, which is the likely cause of any warning on its trajectory's energy.", "known_errors": ["Against 15 barriers of small molecules on Ru, Rh, Ir and NiAl, derived from measurements (three are those of functionals that match molecular beams, one of them RPBE), the mean absolute error was 0.41 eV (46% of the mean size) in rev-vdW-DF2, 0.50 (55%) in r²SCAN+rVV10, 0.35 (39%) in optB88-vdW and 0.16 (18%) in RPBE. On average rev-vdW-DF2 put the 7 from the gas 0.56 eV (77%) too low, the 5 splittings on the surface 0.29 eV (31%) too low and the 3 recombinations 0.28 eV (22%) too high. In rev-vdW-DF2, 29 differences between them of over 0.2 eV (0.87 on average) were 58% off, and 86% had the right sign. So rev-vdW-DF2 missed our pass mark (0.2 eV and 25%, with differences under 50% off and 85% right in sign). RPBE met it. Trends between faces are barely tested. No measured case had a halogen, a precursor or a large ligand, or was on Mo or a silicide.", "A random 162 steps were searched again on PET-MAD alone, about three times as hard and from another seed. In rev-vdW-DF2 its top was over 0.1 eV lower (about 14% of a typical barrier) in 24, and that much higher in 11. Only 10 of the lower ones were converged saddles that lead to the products, and those were at most 0.5 eV lower.", "As a test of the program alone, VASP made r²SCAN+rVV10 single points on the same structures for 1099 steps of smaller fragments without spin. Its barriers differed from our DFT code's by a mean 0.004 eV (0.6% of their mean size), and by at most 0.03."], "outcome": "The top is a saddle that was converged on DFT's forces, with a negative curvature along its mode. DFT relaxations from its two sides gave the structures before and after it. Those could stop at 0.05 eV/Å, so either may be a shelf and no true minimum.", "top_above_the_reactants_eV": {"rev-vdW-DF2": 0.45, "r²SCAN+rVV10": 0.45, "optB88-vdW": 0.42, "RPBE": 0.5, "range": "0.08 eV, 18% of their mean size (0.03 eV without RPBE)"}, "reaction_energy_eV": {"rev-vdW-DF2": -0.31, "r²SCAN+rVV10": -0.41, "optB88-vdW": -0.28, "RPBE": -0.15, "range": "0.26 eV, 90% of their mean size (0.13 eV without RPBE)", "signs": "agree"}, "rates": {"about": "By transition-state theory, at kT/h over the highest in free energy of the top and the two sides, with no tunnelling, diffusion or count of equivalent paths. Where two fragments meet, a constant is per site, and is to be multiplied by both coverages. The adsorbate's atoms vibrate harmonically on a rigid slab, with imaginary modes and those under 50 cm⁻¹ raised to that, which understates the entropy of what is loosely bound.", "°C": [200, 300, 400], "forward": {"rev-vdW-DF2_zero_point_change_to_the_top_eV": -0.09, "rev-vdW-DF2_prefactor_over_the_top_at_300_°C_per_s": "8.3e+12", "log10_rate_constant_per_s": {"rev-vdW-DF2": [8.9, 9.7, 10.2], "r²SCAN+rVV10": [8.9, 9.7, 10.2], "optB88-vdW": [9.3, 10.0, 10.5], "RPBE": [8.5, 9.3, 9.9], "range": [0.8, 0.7, 0.6], "range_without_RPBE": [0.4, 0.3, 0.3]}}, "backward": {"rev-vdW-DF2_zero_point_change_to_the_top_eV": 0.02, "rev-vdW-DF2_prefactor_over_the_top_at_300_°C_per_s": "1.1e+13", "log10_rate_constant_per_s": {"rev-vdW-DF2": [4.6, 6.1, 7.1], "r²SCAN+rVV10": [3.6, 5.3, 6.4], "optB88-vdW": [5.3, 6.7, 7.6], "RPBE": [5.9, 7.2, 8.1], "range": [2.3, 1.9, 1.7], "range_without_RPBE": [1.7, 1.4, 1.2]}}}, "in_rev-vdW-DF2": {"apart": {"CH2OH*": "C to 1 Ir; O to 1 Al", "CH2*": "C to 1 Al and 2 Ir; H to 1 Al", "OH*": "O to 2 Al and 1 Ir"}, "along_the_path": {"before": {"eV_against_the_top_on_the_structures_mesh": -0.44, "parting_C1–O4_Å": 1.51, "bonded": "C to 1 Ir; O to 1 Al"}, "top": {"eV_against_the_top_on_the_structures_mesh": 0.0, "parting_C1–O4_Å": 2.05, "bonded": "C to 1 Ir; O to 1 Al"}, "after": {"eV_against_the_top_on_the_structures_mesh": -0.33, "parting_C1–O4_Å": 2.96, "bonded": "C to 1 Ir; O to 1 Al and 1 Ir"}}, "at_the_top": {"bonds_to_the_slab_Å": {"C1–Ir(s)": [1.97], "O4–Al(s)": [1.84]}, "own_bonds_Å": {"C1–H2": 1.1, "C1–H3": 1.09, "O4–H5": 0.98}, "bader_charge_e": -0.67, "bader_charges_e": {"C1": -0.09, "H2": 0.05, "H3": 0.05, "O4": -1.23, "H5": 0.55}, "work_function_eV": {"clean": 5.22, "with_it": 4.62}, "d_band_centre_of_the_bonded_atoms_when_clean_eV": -1.69, "largest_move_of_a_slab_atom_Å": 0.15, "wavenumbers_cm-1": "289i 104 182 197 433 510 606 718 741 783 1016 1371 2988 3074 3598", "structure_Å": "C1 0.00 0.00 1.81; H2 0.31 0.84 2.44; H3 -0.28 -0.88 2.40; O4 -1.96 0.60 1.75; H5 -2.58 0.45 2.49; Ir(s) 0.46 -0.15 -0.10; Al(s) -2.23 -0.18 0.11"}}, "run_times": ["a search for a fragment's poses with the learned potential PET-MAD (69 atoms): 115 s on 16 vCPUs (AMD EPYC).", "a search for a step's saddles with the learned potential PET-MAD (69 atoms): 597 s on 16 vCPUs (Intel Xeon).", "rev-vdW-DF2 search for a saddle and its ends in our DFT code, with the learned potential PET-MAD choosing the steps (69 atoms): 795 s on 16 vCPUs (Intel Xeon).", "rev-vdW-DF2 relaxation of a slab in our DFT code (64 atoms): 18 s on 16 vCPUs (AMD EPYC).", "rev-vdW-DF2 single point on a slab in our DFT code, with a search for lower electronic states, 3 runs (64 to 69 atoms): 18 to 178 s each on 16 vCPUs (AMD EPYC).", "r²SCAN+rVV10 single point on a slab in our DFT code, with a search for lower electronic states, 2 runs (64 to 69 atoms): 67 to 85 s each on 16 vCPUs (AMD EPYC).", "optB88-vdW single point on a slab in our DFT code, with a search for lower electronic states, 2 runs (64 to 69 atoms): 24 to 28 s each on 16 vCPUs (AMD EPYC).", "RPBE single point on a slab in our DFT code, with a search for lower electronic states, 2 runs (64 to 69 atoms): 18 to 34 s each on 16 vCPUs (AMD EPYC, Intel Xeon).", "searches for saddles and their ends with a learned potential, and not DFT (69 atoms): 6 s on one shared H100.", "rev-vdW-DF2 force constants of an adsorbate by finite differences in our DFT code (69 atoms): 236 s on 16 vCPUs (AMD EPYC)."]}